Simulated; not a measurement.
{"formula": "HfGeTe4", "space_group": "Cmc2_1", "property": "electric field gradients and quadrupole couplings", "method": {"name": "r²SCAN+rVV10", "program": "dft", "known_error": "In our tests on 74 crystals, 83 quadrupole couplings of various elements lay typically 10% from the measured ones, and within 25% four times in five, though small ones can be far off."}, "notes": ["The gradients are for atoms at rest. Vzz is the tensor's principal value of largest size. A coupling is the size of eQVzz/h, for the isotope's tabulated quadrupole moment Q (Stone, IAEA, INDC(NDS)-0833, 2021). A site's number counts its element's sites in the structure's order.", "Spin–orbit coupling is left out, which can move the gradients at and beside Hf and Te. In our tests it moved some heavy elements' by next to nothing, and Bi's in Bi₂Se₃ by over half.", "The remaining notes are on the crystal's structure and ground state.", "With spin–orbit coupling a gap in r²SCAN+rVV10 is usually too narrow, so it needn't be nearer the real one than the gap without."], "caution": "The crystal's structure or ground state is in some doubt; see the notes after the results.", "structure": {"cell": {"a": 3.996, "b": 16.154, "c": 11.028}, "sites": [["Hf", "4a", 0, 0.1531, 0], ["Ge", "4a", 0, 0.2716, 0.1893], ["Te", "4a", 0, 0.1208, 0.7276], ["Te", "4a", 0, 0.2231, 0.4237], ["Te", "4a", 0, 0.3982, 0.6869], ["Te", "4a", 0, 0.4805, 0.4696]], "relaxed_in": "r²SCAN+rVV10", "starting_structure": "a measured one from the Crystallography Open Database"}, "values": {"sites": {"Hf": {"Vzz_1e21_V_per_m2": -8.28, "asymmetry": 0.13, "isotope": "177Hf", "quadrupole_coupling_size_MHz": 675, "highest_NQR_line_MHz": 144}, "Ge": {"Vzz_1e21_V_per_m2": -12.1, "asymmetry": 0.27, "Vzz_axis": "towards a neighbouring Hf", "isotope": "73Ge", "quadrupole_coupling_size_MHz": 57.4, "highest_NQR_line_MHz": 9.51}, "Te1": {"Vzz_1e21_V_per_m2": -32.0, "asymmetry": 0.42}, "Te2": {"Vzz_1e21_V_per_m2": 28.5, "asymmetry": 0.18}, "Te3": {"Vzz_1e21_V_per_m2": 53.9, "asymmetry": 0.02}, "Te4": {"Vzz_1e21_V_per_m2": 69.4, "asymmetry": 0.03}}}, "ground_state": {"method": "r²SCAN+rVV10", "program": "dft", "energy_above_hull_meV_per_atom": 0, "magnetic_order": "none"}, "notes_on_the_results": {"notes": ["By Löwdin's projections, Ge's p orbital along the axis of Vzz holds 0.97 electrons, and the two across it 0.74 each on average. These counts move charge from anions to cations, so they compare only between sites with like neighbours, and to about 0.03 electron. They can explain a change of tens of percent in a gradient, but no smaller one.", "The remaining notes are on the crystal's structure and ground state.", "In r²SCAN+rVV10, a gap as narrow as this crystal's is often half the real one, or less."]}, "run_times": {"this_property": ["r²SCAN+rVV10 single point with electric field gradients (12 atoms, 120 k-points): 41 s on 4 vCPUs (AMD EPYC).", "r²SCAN+rVV10 single point (12 atoms, 120 k-points): 58 s on 4 vCPUs (AMD EPYC).", "Together these used 6.6 vCPU-minutes."]}}